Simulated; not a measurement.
{"material": "Bi₂Te₃ on BiTeCl", "family": "stacked monolayers of unlike semiconductors", "design": {"first": "BiTeCl", "second": "Bi2Te3"}, "what": "The band offsets of one monolayer on another. The barrier for an electron is the second sheet's conduction edge less the first's, and for a hole the first's valence edge less the second's. Where a sheet's two faces are of different elements, the one named last faces the other sheet. A polar sheet's free structure may be given either way up. No sheet's stability was tested. Structures are Cartesian, in Å.", "method": "The programs are VASP 6.6.1 (our patched build r9) and our DFT code, both without spin polarisation. Each free sheet is relaxed in r²SCAN+rVV10 in VASP, within its structure type, after a rough relaxation in PBEsol. Its band edges against the vacuum are from HSE06 in VASP, plus a shift by spin–orbit coupling. Its r²SCAN edges, which are given for comparison, are also VASP's, without the coupling. For BiTeCl, the spin–orbit shift is the difference between HSE06's bands with and without the coupling, in our DFT code. That sheet's bands are then interpolated onto a finer k-mesh, with the help of r²SCAN's bands with the coupling, also from our DFT code. The rise in the vacuum level across BiTeCl is from HSE06 in VASP, plus what the coupling adds to it in our DFT code's HSE06. For Bi₂Te₃, the spin–orbit shift is the difference between HSE06's bands with and without the coupling, in our DFT code. That sheet's bands are then interpolated onto a finer k-mesh, with the help of r²SCAN's bands with the coupling, also from our DFT code. A slightly strained common cell gives the spacing, the binding and the dipole that joining makes, which is added to the offsets. The stack is relaxed in r²SCAN+rVV10 in VASP, with no dipole correction. Its binding and dipole are from single points in r²SCAN+rVV10 in our DFT code, with a dipole correction and without spin–orbit coupling. The common cell stands for a twisted or incommensurate stack, on which the spacing and binding depend. The sheets' mixing of states and screening of each other are left out, as are excitons, and an alloy is one ordered cell. The check against measurements used only VASP, with spin–orbit shifts from r²SCAN, so the steps in our DFT code are untested against measurement.", "check_against_measurements": {"summary": "No barrier for electrons was scored against a measurement in this family. Five between dichalcogenides of Mo, W or Pt were missed by 0.07 eV on average (Baranowski 2017, Li 2021, Catanzaro 2023, Zhao 2024, Zhang 2025). The one that was found for another sheet, from MoS₂ into BN, is converted from two measurements for holes that disagree (Xing 2020, Huberich 2026), and the calculation is 1.3 eV under their mean. The barrier for holes failed its check, mostly through doubtful measurements that it missed by up to 2.8 eV, as from WSe₂ into SnS₂ (Zribi 2019). It was 0.4 to 0.5 eV too small into BN from three dichalcogenides (Ulstrup 2019, Sushko 2020, Magorrian 2022), and 0.4 too large from MoSe₂ into PbI₂ (Xiao 2020). From WS₂ into GaS it is 0.97 eV, against 0.58 for stoichiometric GaS and 0.92 for a sulphur-poor film (Lu 2021). The least change below is a guess from those misses. No binding energy was checked.", "properties": {"barrier for electrons": {"bar": "unchecked", "least_change_taken_as_resolved": "0.6 eV"}}, "failed": {"barrier for holes": "an error in a change of 1.12 eV, against a bar of 0.35 and 1.07 for predicting no change, mostly through three doubtful measurements among nine"}}, "caution": "Some of these results are doubtful; see the notes after them.", "first": {"name": "BiTeCl", "formula": "BiTeCl", "structure_type": "octahedra, like CdI₂", "edges_against_the_facing_vacuum_eV": {"r2SCAN": {"valence": -7.133, "conduction": -4.96}, "HSE06": {"valence": -7.416, "conduction": -4.944}, "HSE06_with_spin_orbit_shift": {"valence": -7.183, "conduction": -5.846}}, "edges_in_this_cell's_zone": ["Γ", "Γ"], "gap_eV": 1.337, "least_direct_gap_eV": 1.337, "vacuum_rise_from_far_to_facing_side_eV": 1.3, "before_relaxing": {"symbols": ["Cl", "Bi", "Te"], "cell": [[3.7752, 0.0, 0.0], [-1.8876, 3.269419, 0.0], [0.0, 0.0, 17.550974]], "positions": [[0.0, 2.179613, 7.0], [0.0, 0.0, 8.489593], [1.8876, 1.089806, 10.550974]]}, "relaxed": {"symbols": ["Cl", "Bi", "Te"], "cell": [[4.247868, 0.0, 0.0], [-2.123934, 3.678762, 0.0], [0.0, 0.0, 17.38931]], "positions": [[-0.0, 2.452508, 7.0], [-0.0, 0.0, 8.623537], [2.123934, 1.226254, 10.38931]]}}, "second": {"name": "Bi2Te3", "formula": "Bi2Te3", "structure_type": "five planes, like Bi₂Te₃", "edges_against_the_facing_vacuum_eV": {"r2SCAN": {"valence": -5.629, "conduction": -4.309}, "HSE06": {"valence": -5.79, "conduction": -4.307}, "HSE06_with_spin_orbit_shift": {"valence": -5.586, "conduction": -5.146}}, "edges_in_this_cell's_zone": ["0.28 Å⁻¹ from Γ", "Γ"], "gap_eV": 0.439, "least_direct_gap_eV": 0.609, "vacuum_rise_from_far_to_facing_side_eV": -0.0, "before_relaxing": {"symbols": ["Te", "Bi", "Te", "Bi", "Te"], "cell": [[4.5, 0.0, 0.0], [-2.25, 3.897114, 0.0], [0.0, 0.0, 20.0]], "positions": [[0.0, 0.0, 7.0], [0.0, 2.598076, 8.5], [2.25, 1.299038, 10.0], [0.0, 0.0, 11.5], [0.0, 2.598076, 13.0]]}, "relaxed": {"symbols": ["Te", "Bi", "Te", "Bi", "Te"], "cell": [[4.37051, 0.0, 0.0], [-2.185255, 3.784972, 0.0], [0.0, 0.0, 21.554565]], "positions": [[0.0, 0.0, 7.0], [-0.0, 2.523315, 8.7212], [2.185255, 1.261657, 10.777283], [-0.0, 0.0, 12.833365], [0.0, 2.523315, 14.554565]]}}, "alignment": "type III, with the conduction edge of BiTeCl 0.21 eV below the valence edge of Bi₂Te₃", "barriers_from_first_into_second_eV": {"electron": 0.652, "hole": -1.55}, "stack": {"principal_strains": [[0.0145, 0.0145], [-0.0139, -0.0139]], "spacing_A": 3.438, "rigid_binding_meV_per_A2": 10.24, "rise_of_second_sheet_by_the_dipole_eV": -0.048, "before_relaxing": {"symbols": ["Cl", "Bi", "Te", "Cl", "Bi", "Te", "Cl", "Bi", "Te", "Cl", "Bi", "Te", "Cl", "Bi", "Te", "Cl", "Bi", "Te", "Cl", "Bi", "Te", "Te", "Bi", "Te", "Bi", "Te", "Te", "Bi", "Te", "Bi", "Te", "Te", "Bi", "Te", "Bi", "Te", "Te", "Bi", "Te", "Bi", "Te", "Te", "Bi", "Te", "Bi", "Te", "Te", "Bi", "Te", "Bi", "Te", "Te", "Bi", "Te", "Bi", "Te"], "cell": [[11.402197, 0.0, 0.0], [5.701099, 9.874591, 0.0], [0.0, 0.0, 28.372875]], "positions": [[11.402198, 6.583061, 10.38931], [13.845526, 7.053279, 8.765773], [12.216641, 8.934154, 7.0], [8.144427, 3.761749, 10.38931], [10.587755, 4.231968, 8.765773], [8.95887, 6.112842, 7.0], [4.886656, 0.940437, 10.38931], [7.329984, 1.410656, 8.765773], [5.701099, 3.29153, 7.0], [7.329985, 7.993717, 10.38931], [9.773313, 8.463935, 8.765773], [2.443328, 0.470219, 7.0], [4.072214, 5.172405, 10.38931], [6.515542, 5.642624, 8.765773], [4.886657, 7.523498, 7.0], [12.21664, 2.351093, 10.38931], [3.257771, 2.821312, 8.765773], [13.031083, 4.702186, 7.0], [14.659969, 9.404373, 10.38931], [0.0, 0.0, 8.765773], [9.773312, 1.880875, 7.0], [13.341083, 8.633935, 21.372875], [14.155526, 6.282842, 19.651675], [11.712198, 6.753061, 17.595592], [13.341083, 8.633935, 15.53951], [14.155526, 6.282842, 13.81831], [9.26887, 7.223279, 21.372875], [10.083312, 4.872186, 19.651675], [7.639984, 5.342405, 17.595592], [9.26887, 7.223279, 15.53951], [10.083312, 4.872186, 13.81831], [12.52664, 4.401968, 21.372875], [1.938886, 2.050874, 19.651675], [10.897755, 2.521093, 17.595592], [12.52664, 4.401968, 15.53951], [1.938886, 2.050874, 13.81831], [5.196656, 5.812624, 21.372875], [6.011099, 3.46153, 19.651675], [3.567771, 3.931749, 17.595592], [5.196656, 5.812624, 15.53951], [6.011099, 3.46153, 13.81831], [8.454427, 2.991312, 21.372875], [9.268869, 0.640218, 19.651675], [6.825541, 1.110438, 17.595592], [8.454427, 2.991312, 15.53951], [9.268869, 0.640218, 13.81831], [4.382213, 1.580656, 21.372875], [10.897755, 9.104154, 19.651675], [8.454427, 9.574373, 17.595592], [4.382213, 1.580656, 15.53951], [10.897755, 9.104154, 13.81831], [0.31, 0.17, 21.372875], [6.825542, 7.693498, 19.651675], [15.784411, 8.163717, 17.595592], [0.31, 0.17, 15.53951], [6.825542, 7.693498, 13.81831]]}, "relaxed": {"symbols": ["Cl", "Bi", "Te", "Cl", "Bi", "Te", "Cl", "Bi", "Te", "Cl", "Bi", "Te", "Cl", "Bi", "Te", "Cl", "Bi", "Te", "Cl", "Bi", "Te", "Te", "Bi", "Te", "Bi", "Te", "Te", "Bi", "Te", "Bi", "Te", "Te", "Bi", "Te", "Bi", "Te", "Te", "Bi", "Te", "Bi", "Te", "Te", "Bi", "Te", "Bi", "Te", "Te", "Bi", "Te", "Bi", "Te", "Te", "Bi", "Te", "Bi", "Te"], "cell": [[11.402197, 0.0, 0.0], [5.701099, 9.874591, 0.0], [0.0, 0.0, 28.38382]], "positions": [[11.405557, 6.585929, 10.336286], [13.843267, 7.054955, 8.740924], [12.219557, 8.93462, 7.0], [8.146605, 3.75858, 10.33084], [10.588834, 4.231393, 8.742003], [8.959295, 6.114265, 7.000103], [4.882345, 0.953982, 10.325387], [7.328364, 1.411668, 8.737433], [5.700761, 3.290318, 7.000179], [7.345968, 8.002862, 10.280277], [9.774464, 8.46213, 8.736224], [2.443648, 0.471213, 7.000671], [4.082461, 5.164988, 10.324546], [6.515172, 5.638786, 8.733895], [4.887147, 7.521837, 7.000909], [12.195362, 2.357167, 10.305345], [3.260876, 2.823102, 8.737648], [13.029918, 4.701108, 7.000541], [14.653319, 9.383046, 10.304979], [-0.000419, 0.002076, 8.726982], [9.771146, 1.882051, 7.000457], [13.341148, 8.63335, 21.382895], [14.156958, 6.280467, 19.64127], [11.713527, 6.752842, 17.566566], [13.338777, 8.630876, 15.494148], [14.149182, 6.292653, 13.744522], [9.268725, 7.222535, 21.38237], [10.08259, 4.870607, 19.640673], [7.637542, 5.344066, 17.573582], [9.274562, 7.22199, 15.498792], [10.083192, 4.867549, 13.739948], [12.526697, 4.401977, 21.383573], [1.939558, 2.051774, 19.639257], [10.898162, 2.522987, 17.570155], [12.52492, 4.405252, 15.493131], [1.957287, 2.045809, 13.761873], [5.195621, 5.812949, 21.38333], [6.011464, 3.46061, 19.636656], [3.565153, 3.928483, 17.572834], [5.194098, 5.80924, 15.497984], [6.008261, 3.460135, 13.738613], [8.454985, 2.992233, 21.383373], [9.266543, 0.640498, 19.638474], [6.828357, 1.110765, 17.576801], [8.454234, 2.992677, 15.490877], [9.273217, 0.656916, 13.762135], [4.38224, 1.579901, 21.38382], [10.897517, 9.107624, 19.639441], [8.455596, 9.572785, 17.570148], [4.384977, 1.581506, 15.492021], [10.896697, 9.096466, 13.745054], [0.310411, 0.17036, 21.382895], [6.826103, 7.693253, 19.638657], [15.783618, 8.164515, 17.569313], [0.308543, 0.17248, 15.509015], [6.812705, 7.686697, 13.782141]]}}, "notes_on_the_results": {"warnings": ["Whatever its alignment is said to be, the junction has next to no gap, by HSE06's or r²SCAN's edges or at the k-points of the strained stack. Electrons can then cross between the sheets, which the stack's coarse k-mesh counts badly, so the dipole, the barriers and the type of alignment are unreliable."]}, "run_times": ["HSE06 bands of a free sheet in our DFT code, on 12×12 k-points, 2 runs (3 to 5 atoms): 20 to 51 s each on 16 vCPUs (AMD EPYC, Intel Xeon).", "HSE06 bands of a free sheet with spin–orbit coupling in our DFT code, on 12×12 k-points, 2 runs (3 to 5 atoms): 348 to 3,155 s each on 16 vCPUs (Intel Xeon).", "r²SCAN bands of a free sheet with spin–orbit coupling in our DFT code, on 24×24 k-points, 2 runs (3 to 5 atoms): 67 to 75 s each on 16 vCPUs (AMD EPYC, Intel Xeon).", "single point in r²SCAN+rVV10, in our DFT code, 3 runs (21 to 56 atoms): 25 to 49 s each on 8 vCPUs (AMD EPYC, Intel Xeon)."]}